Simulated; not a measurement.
{"formula": "Na2S2O5", "space_group": "P2_1/c", "property": "spin–orbit splittings at the band edges", "method": {"name": "r²SCAN with spin–orbit coupling", "program": "dft", "known_error": "In our tests on 11 semiconductors with no atom heavier than tellurium, r²SCAN's split-off energies were typically 5% under the measured ones (in Carrier and Wei, arXiv:cond-mat/0403409), while its gaps are usually too narrow, and its spin splittings have had only one test against measurement (Sakano et al., arXiv:1205.3005)."}, "notes": ["The bands, and so the gap, were made self-consistent with spin–orbit coupling, with no atom moved.", "The crystal has an inversion, which with time reversal keeps every level twofold, so no band's spins are split.", "Coordinates of k are in the reciprocal axes of the conventional cell.", "The remaining notes are on the crystal's structure and ground state.", "The gap in r²SCAN is typically 20 to 30% too narrow, by our tests."], "structure": {"cell": {"a": 9.131, "b": 5.44, "c": 22.741, "beta": 108.5}, "sites": [["Na", "4e", 0.0784, 0.2183, 0.0687], ["Na", "4e", 0.1566, 0.2317, 0.7331], ["Na", "4e", 0.3428, 0.8239, 0.0159], ["Na", "4e", 0.4163, 0.7363, 0.6855], ["S", "4e", 0.025, 0.7256, 0.1505], ["S", "4e", 0.1797, 0.1957, 0.4378], ["S", "4e", 0.3248, 0.738, 0.8111], ["S", "4e", 0.4664, 0.2228, 0.6022], ["O", "4e", 0.0206, 0.1358, 0.2968], ["O", "4e", 0.0651, 0.5118, 0.6551], ["O", "4e", 0.1328, 0.1079, 0.9749], ["O", "4e", 0.1483, 0.5698, 0.141], ["O", "4e", 0.1491, 0.553, 0.9592], ["O", "4e", 0.3484, 0.1166, 0.1143], ["O", "4e", 0.3578, 0.5213, 0.2857], ["O", "4e", 0.3646, 0.5313, 0.775], ["O", "4e", 0.4207, 0.5371, 0.0947], ["O", "4e", 0.4875, 0.6816, 0.4499]], "relaxed_in": "r²SCAN", "starting_structure": "a measured one from the Crystallography Open Database"}, "values": {"r²SCAN_gap_without_the_coupling_eV": 3.91, "r²SCAN_gap_with_the_coupling_eV": 3.91, "valence_top_at": "near k = (0.25, 0.29, −0.17)", "conduction_bottom_at": "Γ", "valence_spin_splitting_meV": 0, "valence_spin_splitting_coefficient_α_eV_Å": 0, "conduction_spin_splitting_meV": 0, "conduction_spin_splitting_coefficient_α_eV_Å": 0}, "ground_state": {"method": "r²SCAN", "program": "dft", "energy_above_hull_meV_per_atom": 97, "magnetic_order": "none"}, "notes_on_the_results": {"notes": ["Without the coupling, neither edge is a threefold level that lies clear of the other bands, so no split-off energy is given."]}, "run_times": {"this_property": ["r²SCAN+SOC single point with band energies (72 atoms, 15 k-points, with a search for the band edges over many further k-points): 1.9 min on 16 vCPUs (Intel Xeon)."]}}